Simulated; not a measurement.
{"formula": "Ag4CuCl8", "space_group": "C2/m", "property": "relaxed structure and formation energy", "method": {"name": "r²SCAN+U+rVV10 (U = 3 eV on Cu)", "program": "dft", "known_error": "On oxides, oxysalts and halides of mono- and divalent Cu in our tests, each left out of the fit of its elements' energies, it missed measured formation enthalpies by 0.02 eV per atom on average. Its competing phases and elements may have used any of our builds. Put on one zero, their energies agreed within 0.13 meV per atom in nine of ten, but about one magnetic run in fifty ended in another state."}, "notes": ["The hull is built from a list of measured and predicted phases of these elements, in the same method. Most of those were relaxed by a learned potential and then loosely by DFT, which in a few left the potential's cell as it was.", "The energies of the metals with a U, and of O₂, F₂ and Cl₂, each have a shift that is fitted to measured formation enthalpies.", "The states at the Fermi level are averaged over about 0.1 eV.", "A label such as Ag1 counts that element's sites, in the structure's order.", "The formation energy is relative to fcc Ag, Cu's fitted energy and Cl₂'s fitted energy.", "r²SCAN+U+rVV10 can choose the wrong magnetic order, or give one to a crystal that really has none."], "caution": "Some of these results are doubtful; see the notes after them.", "structure": {"cell": {"a": 13.711, "b": 7.205, "c": 7.111, "beta": 123.72}, "sites": [["Ag", "2a", 0, 0, 0], ["Ag", "2b", 0, 0.5, 0], ["Ag", "4e", 0.25, 0.25, 0], ["Cu", "2c", 0, 0, 0.5], ["Cl", "4i", 0.2521, 0, 0.241], ["Cl", "4i", 0.2745, 0, 0.7737], ["Cl", "8j", -0.0077, 0.2285, 0.7145]], "relaxed_in": "r²SCAN+U+rVV10 (U = 3 eV on Cu)", "before_relaxation": {"source": "a calculated one from the Alexandria database", "space_group": "C2/m", "cell": {"a": 14.754, "b": 7.455, "c": 7.256, "beta": 115.83}, "sites": [["Ag", "2a", 0, 0, 0], ["Ag", "2b", 0, 0.5, 0], ["Ag", "4e", 0.25, 0.25, 0], ["Cu", "2c", 0, 0, 0.5], ["Cl", "4i", 0.2249, 0, 0.1998], ["Cl", "4i", 0.3156, 0, 0.8309], ["Cl", "8j", 0.0068, 0.2163, 0.723]]}}, "values": {"formation_energy_eV_per_atom": -0.566, "energy_above_hull_meV_per_atom": 48, "band_gap_eV": 0.0, "states_at_fermi_level_per_eV_per_atom": 0.41, "unenhanced_sommerfeld_coefficient_mJ_per_K2_per_mol_of_atoms": 0.96, "density_g_per_cm3": 4.43, "volume_Å3_per_atom": 22.47, "magnetic_order": "antiferromagnetic", "kind_of_order_is_decided_in_this_method": false, "net_moment_μB_per_formula_unit": 0.0, "dimensions_of_bonding": 3, "is_polar": false, "nearest_neighbours_Å": {"Cu–Cl": 2.29, "Ag–Cl": 2.48}, "neighbours": {"Ag1 and Ag3": "6 Cl (4 at 2.48 to 2.57 and 2 at 2.88 to 2.94 Å) [AgCl₆ octahedron, uneven bonds, angles 80 to 100°]", "Ag2": "6 Cl (2 at 2.57 and 4 at 2.78 Å) [AgCl₆ octahedron]", "Cu": "6 Cl (4 at 2.29 and 2 at 3.13 Å) [CuCl₄ square]", "Cl1": "3 Ag (2 at 2.48 and 1 at 2.88 Å, the nearest two 93° apart)", "Cl2": "3 Ag (2 at 2.56 and 1 at 2.57 Å) and 1 Cu at 3.13 Å", "Cl3": "1 Cu at 2.29 Å and 3 Ag (1 at 2.57, 1 at 2.78 and 1 at 2.94 Å)"}, "shortest_distances_of_other_pairs_Å": {"Ag–Cu": 3.56, "Ag–Ag": 3.6}, "lowest_mixture_of_other_formulas": [{"formula": "Ag3Cl5", "space_group": "C2/m", "share_of_atoms": 0.41, "formation_energy_eV_per_atom": -0.551, "structure_is_by_analogy": true}, {"formula": "Ag3Cl4", "space_group": "P-1", "share_of_atoms": 0.359, "formation_energy_eV_per_atom": -0.596, "structure_is_by_analogy": true}, {"formula": "CuCl2", "space_group": "C2/m", "share_of_atoms": 0.231, "formation_energy_eV_per_atom": -0.754, "structure_is_from": "the Materials Project"}], "energy_above_that_mixture_meV_per_atom": 48}, "notes_on_the_results": {"notes": ["DFT reaches this structure both by itself and after a learned potential has taken the relaxation's first steps. No distortion of lower symmetry was looked for, except any that an order of spins or orbitals brings, so the crystal may be unstable against one.", "The crystal's relaxation moved far from the starting structure.", "Through their 6 Cl, Ag1 and Ag3 each share edges with 6 Ag and 2 Cu. Through its 6 Cl, Ag2 shares edges with 6 Ag, and corners with 6 Cu. Through its 6 Cl, Cu shares edges with 6 Ag, and corners with 6 Ag.", "Another structure of this formula, one from Alexandria in space group C2/m too, lies 1 meV per atom above the crystal, which counts as a tie, and has nearly the same volume.", "The magnetic order is undecided, since the lowest states are too close to rank with confidence.", "In its magnetic order, a distortion shifts atoms by up to 0.07 Å, which is averaged out in the structure that is given. Before that averaging, Cu has 6 Cl (4 at 2.29, 1 at 3.05 and 1 at 3.22 Å); Ag3 has 6 Cl (4 at 2.47 to 2.58 and 2 at 2.93 to 2.96 Å).", "Occupations of the d shells' natural orbitals, out of 1 for each spin, with U = 3 eV on Cu: Cu, majority 1.00 × 3, 0.99 × 2 and minority 1.00 × 3, 0.99, 0.54.", "The electrons with a U may settle in several states, and this is the lowest that a search found in this cell.", "The crystal comes out as a metal with its U, which suits insulators: a U favours moments, and an order of charges or orbitals that would open a gap can be missed."]}, "run_times": {"relaxation_and_ground_state": ["The learned potential PET-MAD, first guess at the structure, which DFT may not use (13 atoms): 7 s on 4 vCPUs (AMD EPYC).", "r²SCAN+U+rVV10 single point, 6 runs (13 atoms, spin-polarised): from 7 s (3×3×3 k-mesh) to 14 s (32 k-points) on 4 vCPUs (AMD EPYC), summing to 68 s.", "r²SCAN+U+rVV10 single point, 29 runs: from 5 s (13 atoms, 120 k-points, light settings) to 50 s (26 atoms, 192 k-points, spin-polarised) on 16 vCPUs, summing to 8.0 min.", "r²SCAN+U+rVV10 search for the lowest filling of the orbitals, 4 runs (spin-polarised, light settings): from 14 s (13 atoms, 2×2×2 k-mesh) to 86 s (13 atoms, 8 k-points) on 4 vCPUs (AMD EPYC), summing to 3.1 min.", "r²SCAN+U+rVV10 relaxation, 5 runs (spin-polarised): from 8 s (13 atoms, 48 k-points, 2 steps) to 2.4 min (26 atoms, 192 k-points, 10 steps) on 16 vCPUs, summing to 5.2 min.", "r²SCAN+U+rVV10 single point with band energies (26 atoms, 192 k-points, bands at 149 k-points, spin-polarised): 2.0 min on 16 vCPUs (AMD EPYC).", "Together these used 4.3 vCPU-hours."]}}